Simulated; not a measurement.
{"formula": "Ti3SiC2", "space_group": "P6_3/mmc", "property": "relaxed structure and ground state", "method": {"name": "optB86b-vdW", "program": "VASP 6.6.1", "in_general": "The crystal is relaxed with density functional theory in VASP, a plane-wave PAW code, using optB86b-vdW, a nonlocal van der Waals functional, with spin. DFT starts from a learned potential's guess (PET-MAD or PET-OMat) where that lies near the starting structure, and from the starting structure too where the guess goes far. A few collinear magnetic orders are tried wherever a moment survives, and the relaxation keeps the starting symmetry unless such an order lowers it. All this is at 0 K, for perfectly ordered crystals, without zero-point energy, spin–orbit coupling or a Hubbard U. VASP gives the energies, forces and stresses, and our own optimiser moves the atoms and the cell, with the stress corrected for the finite cutoff."}, "structure": {"cell": {"a": 3.062, "c": 17.643}, "sites": [["Ti", "2a", 0, 0, 0], ["Ti", "4f", "1/3", "2/3", 0.135], ["Si", "2b", 0, 0, 0.25], ["C", "4f", "1/3", "2/3", 0.5723]], "relaxed_in": "optB86b-vdW", "starting_structure": "a measured one from the Crystallography Open Database", "before_relaxation": {"space_group": "P6_3/mmc", "cell": {"a": 3.058, "c": 17.623}, "sites": [["Ti", "2a", 0, 0, 0], ["Ti", "4f", "1/3", "2/3", 0.1355], ["Si", "2b", 0, 0, 0.25], ["C", "4f", "1/3", "2/3", 0.5722]]}}, "values": {"volume_Å3_per_atom": 11.94, "density_g_per_cm3": 4.54, "formation_energy_eV_per_atom": -0.916, "band_gap_eV": 0.0, "magnetic_order": "none"}, "measured": ["Measured at an unlisted temperature: a = 3.058 Å and c = 17.623 Å (Kisi et al., Journal of Physics and Chemistry of Solids, 1998; COD 9009647). The relaxed volume is 0.4% larger. In the measured cell, the relaxed fractional coordinates put every atom within 0.01 Å of its measured place."], "notes_on_the_results": {"notes": ["Relaxed Ti₃SiC₂: space group P6_3/mmc, 12 atoms in the primitive cell, 11.94 Å³ per atom, 4.54 g/cm³", "Neighbours: Ti1 has 6 C at 2.18 Å and 12 Ti (6 at 2.97 and 6 at 3.06 Å) [TiC₆ octahedron]. Ti2 has 3 C at 2.09 Å, 3 Si at 2.69 Å and 9 Ti (3 at 2.97 and 6 at 3.06 Å). Si has 6 Ti at 2.69 Å. C has 6 Ti (3 at 2.09 and 3 at 2.18 Å) [CTi₆ octahedron, angles 88 to 94°]. The shortest Si–Si distance is 3.06 Å.", "Formation energy: −0.916 eV per atom, from ω-Ti (space group P6/mmm; optB86b-vdW puts this form 11 meV per atom lower than hcp Ti), Si (space group Fd-3m) and graphite (space group P6_3/mmc).", "Magnetism: no moments. No lower state came from starting with parallel spins.", "Band gap (optB86b-vdW): none, so it is a metal. The density of states at the Fermi level, averaged over about 0.1 eV, is 0.32 per eV per atom."]}, "run_times": {"this_calculation": ["VASP, optB86b-vdW single point, 4 runs (12 atoms): from 47 s (36 k-points, spin-polarised, light settings) to 2.2 min (242 k-points, spin-polarised, light settings) on 16 vCPUs, summing to 5.5 min.", "The learned potential PET-OMat, finite-difference Hessian to precondition DFT's relaxation, 2 runs (12 atoms): 9 to 13 s each on 4 vCPUs (Intel Xeon).", "VASP, optB86b-vdW relaxation, 2 runs (12 atoms): 4.6 min (507 k-points, 3 steps) and 5.4 min (200 k-points, 4 steps) on 16 vCPUs (Intel Xeon).", "VASP, optB86b-vdW single point with band energies (12 atoms, 507 k-points, bands at 90 k-points): 1.7 min on 16 vCPUs (AMD EPYC).", "Together these used 4.6 vCPU-hours."]}}